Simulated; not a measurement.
{"material": "amorphous Ti₆₅Zr₂₇Si₈ oxide", "family": "amorphous high-κ oxides", "design": {"base": "Ti", "second": "Zr", "second_percent": 27, "third": "Si", "third_percent": 8, "fourth": null, "fourth_percent": 0, "nitrogen": 0}, "nominal_atomic_percent": {"O": 66.67, "Si": 2.67, "Ti": 21.67, "Zr": 9.0}, "method": "One cell of this glass, which learned potentials quenched from the melt and DFT then relaxed. One cell's values scatter about the glass's. Springs kept the hot anions from pairing. So fast a quench leaves more disorder than a real glass has, and the composition may really crystallise or unmix. VASP then calculated the cells in r²SCAN+rVV10 at one k-point, without spin. A learned potential proposes how the ions follow a strain or a field, and directions in which it slides are pinned. That can leave one cell's modulus a fifth too high. The moduli are Voigt's averages, an upper bound. Neighbours are counted within 1.32 times the cation's usual distance to its three nearest anions, and their means are over the cations. The mean bond length averages each kind of bond's median. The formation energy is from the elements' crystals and molecules, with no correction. The electrons' responses are plain r²SCAN's. The spectrum is of independent electrons on a finer mesh, with the empty bands raised by HSE06's shift. Tauc's line is fitted where α is 30,000 to 200,000 per cm, and no gap is given where it ends well below the cells' lowest transitions. The index is at 633 nm, from ε∞ in a finite field, with that spectrum's dispersion.", "check_against_measurements": {"summary": "Against measurements on dense films and bulk glasses of oxides and oxynitrides, this method's mean error, and its root-mean-square error in a change, were: density 1% low and 5% (45 cases); Young's modulus 18% low and 21% (29 cases); index 1% high and 3% (34 cases); dielectric constant κ 3% low and 37% (76 cases); Tauc gap 13% low and 23% (31 cases, and 1 with no value). Over amorphous materials of all sorts, they were 1% high and 2% for 50 bond lengths, and 1% high and 13% for 53 coordination numbers. No formation energy or thermal conductivity was compared.", "properties": {"density": {"bar": "met", "least_change_taken_as_resolved": "12%"}, "Young's modulus": {"bar": "missed, with an error in a change of 21% (23% among films), against a bar of 11% and 64% for predicting no change", "least_change_taken_as_resolved": "26%"}, "refractive index": {"bar": "missed, with an error in a change of 4.1% among films, against a bar of 3.5% and 19% for predicting no change", "least_change_taken_as_resolved": "7%"}, "dielectric constant κ": {"bar": "missed, with an error in a change of 37% (45% among films), against a bar of 15% and 90% for predicting no change", "least_change_taken_as_resolved": "57%"}, "Tauc gap": {"bar": "missed, with an error in a change of 23%, against a bar of 9% and 39% for predicting no change", "least_change_taken_as_resolved": "26%"}, "mean bond length": {"bar": "missed, with an error in a change of 2.7% among films, against a bar of 2% and 22% for predicting no change", "least_change_taken_as_resolved": "4%"}, "mean coordination number": {"bar": "missed, with an error in a change of 13% (15% among films), against a bar of 10% and 69% for predicting no change", "least_change_taken_as_resolved": "17%"}}}, "atoms_in_the_cell": {"O": 66, "Si": 3, "Ti": 21, "Zr": 9}, "density_g_per_cm3": 4.35, "youngs_modulus_gpa": 127.994, "mean_coordination": 5.758, "mean_bond_length_angstrom": 1.99, "formation_energy_ev_per_atom": -3.355, "static_dielectric_constant": 25.948, "refractive_index": 2.309, "tauc_gap_ev": 3.965, "bulk_modulus_gpa": 97.374, "shear_modulus_gpa": 49.962, "electronic_dielectric_constant": 5.053, "hse06_gap_between_levels_at_gamma_ev": 3.999, "failures": [], "structure_from_the_learned_potential": {"cubic_cell_side_angstrom": 10.433, "positions_angstrom": {"O": [[10.013, 5.486, 6.112], [8.431, 0.192, 6.018], [10.198, 7.978, 3.049], [0.973, 0.02, 2.063], [2.952, 2.393, 1.884], [7.892, 1.767, 3.659], [6.612, 8.303, 3.789], [8.996, 2.26, 1.037], [0.433, 2.363, 3.47], [5.45, 2.856, 3.833], [7.755, 4.158, 4.779], [7.071, 3.828, 9.823], [4.475, 3.412, 9.261], [3.65, 9.939, 6.912], [9.016, 1.946, 8.424], [10.088, 2.874, 6.176], [0.481, 0.298, 6.911], [2.924, 5.022, 0.253], [5.006, 4.462, 1.541], [7.81, 6.772, 5.713], [0.08, 0.101, 4.483], [2.039, 5.716, 8.373], [1.082, 6.702, 1.159], [6.74, 6.226, 0.496], [8.343, 9.82, 3.484], [4.782, 5.993, 8.976], [3.188, 0.567, 9.861], [7.703, 5.105, 7.772], [3.387, 1.269, 4.657], [0.689, 9.631, 9.706], [2.803, 5.285, 3.081], [8.09, 6.461, 2.884], [5.183, 5.895, 6.421], [4.779, 7.01, 1.683], [8.976, 7.544, 0.654], [9.19, 4.966, 0.795], [3.316, 7.443, 10.212], [9.801, 8.37, 6.262], [6.432, 8.787, 1.348], [4.481, 3.406, 6.391], [5.342, 1.923, 1.011], [5.226, 1.139, 8.186], [7.01, 1.011, 9.899], [3.729, 10.426, 1.957], [2.53, 6.448, 5.848], [2.692, 8.132, 2.647], [5.638, 0.158, 3.488], [1.066, 1.942, 10.34], [10.332, 5.244, 3.484], [5.224, 9.208, 9.613], [9.906, 4.328, 8.944], [7.112, 2.856, 7.147], [2.144, 3.672, 4.899], [8.939, 9.961, 1.094], [1.881, 8.351, 7.602], [6.983, 7.396, 8.787], [0.905, 4.005, 1.385], [1.875, 9.015, 4.962], [9.593, 7.193, 8.569], [4.451, 8.166, 4.805], [7.233, 3.848, 2.254], [2.498, 1.722, 7.155], [8.428, 9.571, 8.474], [5.994, 0.837, 5.888], [5.498, 5.779, 3.933], [6.636, 8.789, 6.366]], "Si": [[3.197, 6.016, 9.411], [7.057, 3.129, 3.721], [9.911, 9.934, 5.916]], "Ti": [[6.285, 5.575, 2.16], [1.154, 9.01, 3.27], [8.942, 3.474, 7.484], [5.426, 7.497, 10.194], [7.978, 8.464, 2.237], [2.175, 0.925, 0.966], [5.156, 0.548, 9.909], [9.487, 9.079, 9.986], [9.905, 6.256, 1.861], [7.151, 2.571, 0.567], [4.013, 3.454, 0.533], [1.248, 4.003, 3.155], [4.368, 1.48, 3.11], [3.059, 8.355, 6.036], [6.038, 7.069, 5.254], [7.996, 8.03, 7.425], [10.27, 3.317, 0.089], [2.801, 6.511, 1.654], [4.241, 1.435, 6.441], [6.926, 10.061, 4.822], [8.86, 5.591, 4.729]], "Zr": [[9.466, 0.921, 2.66], [0.714, 6.694, 7.254], [7.346, 0.934, 7.758], [3.721, 4.989, 5.079], [8.309, 5.813, 9.58], [4.762, 8.812, 2.772], [5.739, 4.29, 7.831], [1.158, 1.91, 5.489], [2.031, 10.333, 8.208]]}}, "structure_relaxed_by_dft": {"cubic_cell_side_angstrom": 10.423, "positions_angstrom": {"O": [[10.002, 5.482, 6.099], [8.42, 0.19, 6.015], [10.172, 7.964, 3.038], [0.969, 0.016, 2.065], [2.932, 2.397, 1.914], [7.884, 1.76, 3.672], [6.608, 8.294, 3.795], [8.977, 2.257, 1.043], [0.443, 2.352, 3.459], [5.441, 2.859, 3.845], [7.752, 4.162, 4.78], [7.065, 3.83, 9.811], [4.472, 3.395, 9.256], [3.645, 9.932, 6.907], [9.011, 1.956, 8.432], [10.074, 2.863, 6.163], [0.489, 0.295, 6.894], [2.941, 5.037, 0.256], [4.996, 4.441, 1.548], [7.795, 6.758, 5.705], [0.075, 0.097, 4.468], [2.034, 5.702, 8.37], [1.084, 6.7, 1.129], [6.722, 6.216, 0.506], [8.336, 9.811, 3.485], [4.787, 5.978, 8.962], [3.188, 0.577, 9.86], [7.695, 5.118, 7.763], [3.378, 1.263, 4.658], [0.685, 9.618, 9.696], [2.798, 5.285, 3.067], [8.084, 6.452, 2.878], [5.183, 5.892, 6.415], [4.76, 6.995, 1.685], [8.97, 7.518, 0.645], [9.173, 4.947, 0.797], [3.327, 7.455, 10.19], [9.784, 8.357, 6.245], [6.436, 8.762, 1.35], [4.487, 3.401, 6.386], [5.33, 1.92, 1.02], [5.223, 1.139, 8.175], [7.004, 1.02, 9.891], [3.721, 0.001, 1.96], [2.524, 6.441, 5.841], [2.689, 8.137, 2.636], [5.64, 0.164, 3.467], [1.061, 1.94, 10.34], [10.324, 5.223, 3.468], [5.225, 9.214, 9.613], [9.904, 4.34, 8.926], [7.112, 2.852, 7.13], [2.144, 3.669, 4.887], [8.939, 9.94, 1.098], [1.879, 8.342, 7.598], [6.968, 7.405, 8.793], [0.9, 4.007, 1.365], [1.867, 8.996, 4.96], [9.573, 7.187, 8.55], [4.439, 8.164, 4.788], [7.223, 3.84, 2.257], [2.504, 1.726, 7.157], [8.42, 9.561, 8.461], [5.987, 0.831, 5.879], [5.478, 5.777, 3.929], [6.626, 8.775, 6.36]], "Si": [[3.2, 6.024, 9.395], [7.052, 3.125, 3.728], [9.902, 9.923, 5.905]], "Ti": [[6.261, 5.569, 2.171], [1.149, 8.994, 3.268], [8.936, 3.476, 7.469], [5.437, 7.494, 10.174], [7.98, 8.439, 2.252], [2.176, 0.92, 0.979], [5.156, 0.558, 9.909], [9.468, 9.064, 9.976], [9.922, 6.235, 1.845], [7.134, 2.575, 0.577], [3.987, 3.452, 0.529], [1.265, 3.979, 3.131], [4.354, 1.49, 3.118], [3.066, 8.355, 6.037], [6.031, 7.076, 5.264], [7.99, 8.008, 7.414], [10.246, 3.31, 0.066], [2.809, 6.513, 1.654], [4.247, 1.442, 6.456], [6.921, 10.059, 4.809], [8.86, 5.592, 4.71]], "Zr": [[9.455, 0.918, 2.649], [0.721, 6.686, 7.244], [7.344, 0.937, 7.752], [3.718, 4.982, 5.07], [8.298, 5.81, 9.585], [4.764, 8.807, 2.765], [5.739, 4.293, 7.826], [1.172, 1.903, 5.481], [2.025, 10.323, 8.207]]}}, "run_times": ["melt and quench on the learned potential PET-MAD-S 1.6 (with VASP's single points, to correct its pressure), 6 runs (99 to 102 atoms): 3,174 to 4,929 s each on 4 vCPUs (AMD EPYC, Intel Xeon).", "r²SCAN+rVV10 relaxation in VASP, 6 runs (99 to 102 atoms): 316 to 6,006 s each on 16 vCPUs (AMD EPYC).", "r²SCAN response to a field in VASP, 4 runs (99 to 102 atoms): 1,410 to 2,364 s each on 16 vCPUs (AMD EPYC).", "r²SCAN+rVV10 force constants in VASP, 4 runs (99 to 102 atoms): 554 to 983 s each on 16 vCPUs (AMD EPYC).", "r²SCAN+rVV10 elastic constants in VASP, 5 runs (99 to 102 atoms): 1,183 to 3,051 s each on 16 vCPUs (AMD EPYC).", "HSE06 levels in VASP, 4 runs (99 to 102 atoms): 218 to 343 s each on 16 vCPUs (AMD EPYC).", "r²SCAN optical spectrum in VASP, 4 runs (99 to 102 atoms): 580 to 978 s each on 16 vCPUs (AMD EPYC, Intel Xeon).", "r²SCAN response to a field in VASP (again, by damped steps, as the Born charges had missed their sum rule) (102 atoms): 3,653 s on 16 vCPUs (AMD EPYC)."]}